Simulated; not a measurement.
{"formula": "La2YAg2", "space_group": "P2_1/m", "property": "optical response and colour of a metal", "method": {"name": "r²SCAN", "program": "dft", "known_error": "In our tests on 21 metals, its reflectance near 633 nm missed the measured one by 4 percentage points in the median, but by 19 to 28 in copper, TiN and AuAl₂, and in an earlier test by 38 in VN."}, "notes": ["The spectrum is that of independent particles, without local fields or spin–orbit coupling. The free electrons' damping isn't calculated, but taken as 0.1 eV. The transitions between bands are smeared by 0.1 eV, and their lifetimes, which would smooth peaks and dips, are left out.", "A reflectance is a flat surface's at normal incidence, and the colour is that of its mirror reflection in daylight. They and ε are means over polarisations. The film is free-standing and has that mean ε, and the sunlight is AM1.5G. The sphere is far smaller than the wavelength, and a value for a range is a mean over photon energy.", "r²SCAN puts the filled d bands of Ag too high, so any transitions from them begin too low, in a true metal by some tenths of an eV. r²SCAN misplaces the f levels of La, so the transitions from or to them are unreliable.", "The lowest plasmon is taken as the first energy at which ε₁ rises through zero with an ε₂ under 2, or under 5 if that zero is sharp. The strongest peak of energy loss can lie far higher. Over 8 eV ε₁ often grazes zero, so the plasmon can be many eV wide, and another zero could have counted. Its energy hasn't been tested against measurement."], "structure": {"cell": {"a": 6.686, "b": 5.084, "c": 8.815, "beta": 109.26}, "sites": [["La", "2e", 0.0932, 0.25, 0.373], ["La", "2e", 0.1211, 0.25, 0.9571], ["Y", "2e", 0.5406, 0.25, 0.761], ["Ag", "2e", 0.6089, 0.25, 0.4419], ["Ag", "2e", 0.6286, 0.25, 0.1134]], "relaxed_in": "r²SCAN", "starting_structure": "a calculated one from the Alexandria database"}, "values": {"unscreened_plasma_energy_of_free_electrons_eV": 2.64, "least_unscreened_plasma_energy_over_polarisations_eV": 2.39, "polarisation_of_plasmon_and_onset": "in the direction in which the crystal conducts best", "lowest_plasmon_eV": 10.77, "interband_onset_eV": null, "reflectance_percent": {"450 nm": 56, "550 nm": 63, "633 nm": 64, "650 nm": 64}, "permittivity_at_633_nm": {"ε1": -9.4, "ε2": 18}, "interband_ε2": {"0.5 eV": 81, "0.75 eV": 59, "1 eV": 41, "1.25 eV": 34, "1.5 eV": 27, "2 eV": 18, "3 eV": 8.0, "5 eV": 4.3}, "plasmonic_quality_−ε1/ε2_at_633_nm": 0.51, "colour_CIELAB": {"L*": 83, "a*": 0, "b*": 6, "C*": 6}, "sunlight_absorbed_by_an_opaque_piece_percent": 36, "daylight_through_a_10_nm_film_percent": 29, "width_of_hyperbolic_range_eV": 0.0, "absorption_of_a_small_sphere_in_water_um2_per_um3": {"400 to 700 nm": 23, "700 to 1350 nm": 4.7}, "mean_interband_ε2_from_800_to_2500_nm": 45}, "ground_state": {"method": "r²SCAN", "program": "dft", "energy_above_hull_meV_per_atom": 37, "magnetic_order": "none"}, "notes_on_the_results": {"notes": ["The free electrons' plasma energy is 2.64 eV (2.9 at 29° from a, 2.7 along b and 2.4 at 48° from c). The plasmon is given for light polarised in the direction in which the crystal conducts best. With the transitions between bands, the lowest plasmon lies at 10.77 eV, where that polarisation's ε₁ rises through zero and ε₂, with the free electrons' part, is 0.68.", "For light polarised in the direction in which the crystal conducts best, the ε₂ of the transitions between bands is already over 1 at 0.3 eV, the lowest energy that is looked at, so no onset is given. A clear window, in which it stays under 1 just above the plasmon, is looked for only where the plasmon lies under 5 eV.", "At 633 nm, depending on the polarisation, the reflectance runs from 61 to 66%, a contrast of 6 points by the unrounded values.", "The absorption of a small sphere of it in water has no strong, clear peak between 0.5 and 5 eV, but rises to 90 μm² per μm³ by 5 eV. The sphere's plasmon needs ε₁ near −3.5 and a small ε₂."]}, "run_times": {"this_property": ["r²SCAN single point with independent-particle optics (10 atoms, 200 k-points, 207 bands, k·p interpolation between the k-points): 6.9 min on 4 vCPUs (Intel Xeon)."]}}